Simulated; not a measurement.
{"formula": "Sr2CdWO6", "space_group": "I4/m", "property": "orbital make-up of the electronic states", "method": {"name": "r²SCAN, with Löwdin's projections of the states", "program": "our DFT code", "known_error": "In our tests on 61 crystals, our DFT code and VASP agreed within 0.05 eV on a centre and 1 point on a share nine times in ten, but another choice of orbitals often changes a share by 10 to 60% of itself, and typically moves a centre by 0.1 eV, or by 0.3 for an early metal's d and 0.7 for a metal's p."}, "notes": ["Our DFT code projects the states on free atoms' orbitals, made orthogonal by Löwdin's method, and our own script averages over energy, so counts and shares are approximate.", "A shell's centre is the mean energy of the middle 80% of its filled states, over all its element's atoms, and its marks are the means around their 10% and 90% points. Its count includes its share of the bonds, so a formally empty shell has one too.", "What a shell has below the lowest energy that is counted, as in the 2s bands of N, O and F, is left out, so its count can be short.", "In our tests against measurement (in arXiv:1505.05245 and arXiv:2007.11150), r²SCAN put the d states of Zn and Cd 1.6 to 3.2 eV too high.", "Energies are from the valence-band top, and states are counted down to −12 eV, or −17 for Cd 4d. A shell may have gaps between its marks, so its centre is a mean and needn't be a level. Weight in a distant band can pull a mark far out, and the centre too.", "The shares of the highest filled and the lowest empty state are means over any states that are degenerate with them. Those within 0.3 eV can differ, since a flatter band nearby can outweigh that state.", "The rest of the states lies in shells that aren't named, such as most elements' outer s, or in no orbital, as between the atoms. Most metals' empty p shells aren't projected on, so their neighbours' counts and shares take in part of that weight.", "The empty d shell of Sr is projected on for the shares, and not for the counts.", "The d shell of Sr is wide enough to take in part of the neighbours' states, so its weight in the filled states can be too high.", "These states are calculated without spin–orbit coupling, which would split W 5d.", "The remaining notes are on the crystal's structure and ground state.", "A real form can lie above another if it is made at high pressure or temperature. DFT can also misrank two forms, as r²SCAN puts rutile above anatase, and hcp Co above bcc.", "In a wide-gap oxide of Ti, V, Nb, Ta, Mo or W, the gap in r²SCAN is typically 0 to 15% below the measured edge of absorption, by our tests."], "caution": "The crystal's structure or ground state is in some doubt; see the notes after the results.", "values": {"filled_shells": {"Cd 4d": {"electrons_per_atom": 9.9, "centre_eV": -6.25, "lower_mark_eV": -6.8, "upper_mark_eV": -3.8}, "W 5d": {"electrons_per_atom": 3.0, "centre_eV": -4.17, "lower_mark_eV": -5.4, "upper_mark_eV": -3.2}, "O 2p": {"electrons_per_atom": 5.1, "centre_eV": -2.11, "lower_mark_eV": -4.8, "upper_mark_eV": -0.5}}, "shares_within_0.3_eV_of_the_valence_band_top_percent": {"O 2p": 89, "Cd 4d": 7, "Sr 4d": 1, "the rest": 2}, "shares_within_0.3_eV_of_the_conduction_band_bottom_percent": {"W 5d": 61, "O 2p": 25, "Sr 4d": 7, "the rest": 7}, "shares_of_the_highest_filled_state_percent": {"O 2p": 91, "Cd 4d": 6, "Sr 4d": 1, "the rest": 1}, "shares_of_the_lowest_empty_state_percent": {"W 5d": 65, "O 2p": 17, "Sr 4d": 12, "Cd 4d": 1, "the rest": 6}}, "structure": {"cell": {"a": 5.724, "c": 8.325}, "sites": [["Sr", "4d", 0, 0.5, 0.25], ["Cd", "2a", 0, 0, 0], ["W", "2b", 0, 0, 0.5], ["O", "4e", 0, 0, 0.2691], ["O", "8h", 0.2082, 0.3356, 0]], "relaxed_in": "r²SCAN", "starting_structure": "a calculated one from the Materials Project"}, "ground_state": {"method": "r²SCAN", "program": "our DFT code", "energy_above_hull_meV_per_atom": 17, "magnetic_order": "none"}, "notes_on_the_results": {"notes": ["The remaining notes are on the crystal's structure and ground state.", "The crystal lies 17 meV per atom above another structure of this formula, one from the Materials Project in space group P2_1/c."]}, "run_times": {"this_property": ["Our DFT code, r²SCAN single point with density of states, 2 runs (10 atoms, 6×6×6 k-mesh, 13×13×13 k-mesh for the density of states): 15 to 16 s each on 16 vCPUs (AMD EPYC).", "Of these, the runs added for the analysis of the shells (methods run: r²SCAN) used 4.3 vCPU-minutes.", "Of these, the runs added for the analysis of the band edges (methods run: r²SCAN) used 4.0 vCPU-minutes.", "A calculation may also rest on runs that weren't added for it."]}}